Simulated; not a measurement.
{"what": "The least recoil energy that knocks Si off a surface, as in sputtering and in the ion step of plasma atomic layer etching", "surface": "Si₀.₅Ge₀.₅(100)-(2×1), with one H on each dimer atom, then modified (added HCl: 4 in the cell, or 3.3 per nm²)", "kick": "It's given to the Si atom, and not to the ligands that hang on it, along the outward normal.", "series": "Other records change the material, its ending, the modifier, its coverage, the kicked atoms or the angle.", "method": "Born–Oppenheimer molecular dynamics in plane-wave PAW DFT, with r²SCAN in VASP, a cutoff of 400 eV and no dipole correction. It has a shifted 2×2 mesh, Gaussian smearing of 0.08 eV, whose free energy it follows, and the PAW files Cl, Ge, H and Si.", "search": "The kicked atoms are given one common velocity, and the rest start still, at 0 K. Velocity Verlet moves them on VASP's forces, with no thermostat and a time step that keeps each move under about 0.1 Å. As bonds stretch, the electrons are solved again from spin-polarised starts, and a lower state is taken. A trial near the threshold then goes back to about where that state became the lower. The energy that it still gains is added to the outward motion of the kicked atoms and their ligands. A trial ends once the leading atom has turned back, or has come clear, with whatever it carries, by 2.5 Å more than the covalent radii's sum and at least 4 Å, or by 0.8 Å less once it's over the whole slab and pulled by under 0.2 eV/Å. One that does neither in 1.6 ps or 700 steps, or that nears the slab's next image, counts as not leaving. One that is clear counts as leaving if it has energy to spare. That is its kinetic energy along the normal, less the binding that remains and the numerical drift of the total energy, of which a hot molecule, or one with atoms that weren't kicked, is charged only its rise's share. The binding comes from the slab and the fragment calculated apart, each neutral and as it stands. Kicks are tried until one that takes it off and one that doesn't lie within 6%. That assumes that a stronger kick never does less, which can fail where the atom runs into others or can take them with it. Where that seemed likely, a weaker kick was tried too.", "limits": "This is one site and one direction, and counts only the first flight. What leaves is taken to be neutral, and the electrons stay in their lowest state that was found. Their total spin is free to change, which a real flight may be too quick for, and would then cost more. There are no vibrations, which would spread the threshold, and no spin–orbit coupling, which would lower it for a heavy open-shell atom. It isn't the ion energy at which sputtering begins, since an ion passes on only part of its energy, and that has to be turned outwards.", "check_against_measurements": "Three thresholds in r²SCAN were checked against electron-beam damage. A threshold's largest part is the energy to free an atom, which was checked by 24 elements' cohesive energies, without zero-point or spin–orbit terms. In r²SCAN those are a mean of 0.36 eV (6%) off, and the differences between elements 0.51 eV (25%), of which 94% have the right sign. The three thresholds meet the marks that were set beforehand, and those differences miss theirs, of 20%. Neither check has a surface of this sort, so it's unchecked.", "slab": "Cl₄Ge₂₈H₂₈Si₂₈, over 122 Å². The slab was cut from the bulk crystal, with 7 atomic layers and an H-capped back. The lowest 2 layers and their H are held. Of the surface before its modification: The alloy is one random arrangement, with each layer half Ge and every dimer Si–Ge, whereas Ge gathers at a real face. The modified layer is the lowest, in r²SCAN+rVV10 in our DFT code, of those that learned potentials proposed after 6,231 trial structures. A plasma leaves a layer that is less ordered, and often thicker. Its lattice is r²SCAN+rVV10's, from our DFT code. Its free atoms were relaxed in r²SCAN in VASP, to a largest force of 0.04 eV/Å.", "threshold_in_r²SCAN": {"no_threshold": "A kick of 11.25 eV took the Si off, as SiCl₃. After the three weaker ones, down to 9.061 eV, that molecule came clear too, with 0.6 to 1.2 eV along the normal. The binding that remains depends so much on where in its vibration the flight is stopped that those are undecided. No weaker kick was tried, and the threshold may be much lower."}, "the_kicked_atoms": {"about": "In r²SCAN, before the kick. Bonds are judged by distance, up to 1.25 times the covalent radii's sum, but none is counted between a compound's cations, and only one for an H on a non-metal. Bader's charges scatter by about 0.1 e between like atoms, and divide a bond between the host's own atoms unreliably.", "kicked_mass_Da": 28.1, "depth_of_the_Si_under_the_highest_atom_Å": 1.19, "bonds_to_the_rest_Å": {"Si–Ge": [2.38], "Si–Cl": [2.04, 2.05, 2.05]}, "in_the_way": "Going straight, a kicked Si would pass 1.67 Å from Cl 70. They're 2.05 Å apart at rest, and their covalent radii sum to 2.13. That atom is carried off too.", "Bader_charges_e": {"the_kicked_Si": 2.15, "mean_of_the_atoms_that_hold_it": {"Cl": -0.74, "Ge": 0.15}}, "the_slab's_gap_on_these_k_points_eV": 1.85}, "frozen_removal_energy": {"about": "The energy to take the kicked atoms far away with every atom frozen, theirs and the slab's, as single points on the r²SCAN structure. The slab and the free atoms are each neutral, and each the lowest that a few starting spins led to. The other methods start from r²SCAN's electronic states, and only rVV10 has long-range dispersion. Nothing relaxes, so it's more than a desorption energy.", "eV": {"r²SCAN": 12.32, "r²SCAN+rVV10": 12.45, "PBEsol": 12.39, "RPBE": 11.12, "HSE06": 12.56}, "the_methods": "agree that it costs energy", "spread_eV": 1.44, "spread_%_of_r²SCAN's": 11.7, "moments_in_r²SCAN_μB": {"free Si": 2, "the slab that is left": 1.95}}, "trials_in_r²SCAN": [{"kick_eV": 9.061, "outcome": "SiCl₃ comes clear, and may leave or fall back", "after_fs": 193, "steps_calculated": 122, "highest_rise_of_its_centre_with_any_ligands_still_near_it_Å": 2.44, "kinetic_energy_along_the_normal_eV": 0.57, "gained_by_changes_of_spin_state_eV": 0.02, "drift_of_the_total_energy_%_of_the_kick": 1.8}, {"kick_eV": 10.11, "outcome": "SiCl₃ comes clear, and may leave or fall back", "after_fs": 165, "steps_calculated": 106, "highest_rise_of_its_centre_with_any_ligands_still_near_it_Å": 2.36, "kinetic_energy_along_the_normal_eV": 0.99, "gained_by_changes_of_spin_state_eV": 0.03, "drift_of_the_total_energy_%_of_the_kick": 1.5}, {"kick_eV": 10.66, "outcome": "SiCl₃ comes clear, and may leave or fall back", "after_fs": 157, "steps_calculated": 137, "highest_rise_of_its_centre_with_any_ligands_still_near_it_Å": 2.35, "kinetic_energy_along_the_normal_eV": 1.15, "gained_by_changes_of_spin_state_eV": 0.05, "drift_of_the_total_energy_%_of_the_kick": 1.4}, {"kick_eV": 11.25, "outcome": "SiCl₃ leaves, and is so stretched that it may come apart", "after_fs": 105, "steps_calculated": 76, "highest_rise_of_its_centre_with_any_ligands_still_near_it_Å": 1.69, "kinetic_energy_along_the_normal_eV": 1.44, "gained_by_changes_of_spin_state_eV": 0.03, "drift_of_the_total_energy_%_of_the_kick": 0.7}, {"kick_eV": 12.52, "outcome": "SiCl₂ leaves", "others_that_flew_clear_and_were_taken_out": ["Cl, with 0.26 eV along the normal"], "after_fs": 178, "steps_calculated": 123, "highest_rise_of_its_centre_with_any_ligands_still_near_it_Å": 3.17, "kinetic_energy_along_the_normal_eV": 1.14, "binding_that_remains_eV": 0.56, "spare_eV": 0.54, "gained_by_changes_of_spin_state_eV": 0.06, "drift_of_the_total_energy_%_of_the_kick": 1.1}, {"kick_eV": 13.93, "outcome": "SiCl₂ and a separate Cl leave, counted as one", "after_fs": 136, "steps_calculated": 99, "highest_rise_of_its_centre_with_any_ligands_still_near_it_Å": 2.77, "kinetic_energy_along_the_normal_eV": 1.71, "binding_that_remains_eV": 0.4, "spare_eV": 1.28, "gained_by_changes_of_spin_state_eV": 0.05, "drift_of_the_total_energy_%_of_the_kick": 0.7}, {"kick_eV": 14.7, "outcome": "SiCl₂ and a separate Cl leave, counted as one", "after_fs": 143, "steps_calculated": 101, "highest_rise_of_its_centre_with_any_ligands_still_near_it_Å": 2.99, "kinetic_energy_along_the_normal_eV": 1.75, "binding_that_remains_eV": 0.28, "spare_eV": 1.44, "gained_by_changes_of_spin_state_eV": 0.06, "drift_of_the_total_energy_%_of_the_kick": 0.7}, {"kick_eV": 15.51, "outcome": "Si leaves", "after_fs": 108, "steps_calculated": 85, "highest_rise_of_its_centre_with_any_ligands_still_near_it_Å": 5.65, "kinetic_energy_along_the_normal_eV": 1.07, "binding_that_remains_eV": 0.23, "spare_eV": 0.73, "gained_by_changes_of_spin_state_eV": 0.06, "drift_of_the_total_energy_%_of_the_kick": 0.7}, {"kick_eV": 17.55, "outcome": "Si leaves", "after_fs": 78, "steps_calculated": 74, "highest_rise_of_its_centre_with_any_ligands_still_near_it_Å": 5.5, "kinetic_energy_along_the_normal_eV": 3.53, "binding_that_remains_eV": 0.39, "spare_eV": 3.05, "gained_by_changes_of_spin_state_eV": 0.05, "drift_of_the_total_energy_%_of_the_kick": 0.5}], "the_slowest_flight_that_left": {"about": "In r²SCAN, after the kick of 11.25 eV. The rise, the kinetic energy and the pull are along the normal, for the centre of mass of the kicked atoms with any ligands that hung on them, less any that have broken away. Their moment is that within the PAW spheres, which hold only part of it.", "columns": ["fs", "rise_Å", "kinetic_energy_eV", "the_cell's_potential_energy_eV", "pull_back_eV_per_Å", "moment_μB"], "rows": [[29.04, 0.51, 2.14, 4.07, 0.69, 0.0], [58.45, 1.0, 1.69, 8.85, 0.85, 0.0], [92.44, 1.51, 1.47, 6.71, 0.18, 0.35]], "hardest_pull_eV_per_Å": 1.44, "at_a_rise_of_Å": 0.1, "as_SiCl₃_comes_clear": {"angle_from_the_normal_deg": 2, "kinetic_energy_of_its_sideways_motion_eV": 0.0, "kinetic_energy_of_its_rotation_and_vibration_eV": 3.21, "kinetic_energy_of_the_slab_eV": 0.25, "largest_move_of_an_atom_of_the_slab_Å": 2.4}}, "tests_of_the_method": {"The frozen removal energy in r²SCAN on a Γ-centred 3×3 mesh": {"eV": 12.32, "difference_eV": 0.0, "difference_%": 0.0}, "The frozen removal energy in r²SCAN with harder or semicore PAW files at 600 eV": {"eV": 12.35, "difference_eV": 0.02, "difference_%": 0.2}}, "structure": {"about": "In Å, with atoms counted from 0.", "cell": [[11.067, 0.0, 0.0], [0.0, 11.067, 0.0], [0.0, 0.0, 26.7]], "symbols": ["Si", "Si", "Ge", "Si", "Ge", "Si", "Ge", "Ge", "Ge", "Si", "Ge", "Si", "Si", "Si", "Ge", "Ge", "H", "H", "H", "H", "H", "H", "H", "H", "H", "H", "H", "H", "H", "H", "H", "H", "Si", "Ge", "Ge", "Si", "Ge", "Si", "Si", "Ge", "Si", "Ge", "Si", "Ge", "Si", "Ge", "Ge", "Si", "Ge", "Si", "Si", "Ge", "Si", "Ge", "Ge", "Si", "Ge", "Si", "Ge", "Ge", "Ge", "Si", "Si", "Ge", "Ge", "Ge", "H", "H", "H", "H", "Cl", "Cl", "H", "H", "Cl", "Si", "Si", "Si", "Ge", "Si", "Si", "H", "H", "H", "H", "H", "H", "Cl"], "positions": [[8.3, 5.533, 2.959], [0.0, 8.3, 2.959], [8.3, 0.0, 2.959], [0.0, 2.767, 2.959], [2.767, 5.533, 2.959], [5.533, 8.3, 2.959], [2.767, 0.0, 2.959], [5.533, 2.767, 2.959], [9.683, 4.15, 4.343], [1.383, 6.917, 4.343], [9.683, 9.683, 4.343], [1.383, 1.383, 4.343], [4.15, 4.15, 4.343], [6.917, 6.917, 4.343], [4.15, 9.683, 4.343], [6.917, 1.383, 4.343], [7.483, 4.721, 2.046], [9.133, 6.326, 2.044], [0.831, 9.102, 2.049], [10.237, 7.505, 2.044], [7.467, 10.225, 2.018], [9.121, 0.841, 2.006], [10.257, 1.954, 2.036], [0.807, 3.582, 2.037], [3.584, 6.371, 2.0], [1.93, 4.685, 2.029], [6.342, 9.119, 2.042], [4.724, 7.488, 2.036], [1.928, 10.234, 2.017], [3.598, 0.842, 2.015], [6.372, 3.599, 2.017], [4.704, 1.916, 2.021], [0.039, 5.514, 5.704], [2.724, 8.301, 5.743], [11.088, 0.024, 5.752], [2.747, 2.798, 5.676], [5.559, 5.508, 5.72], [8.253, 8.288, 5.686], [5.541, 11.066, 5.718], [8.316, 2.767, 5.794], [1.373, 4.119, 7.088], [4.155, 6.909, 7.132], [1.382, 9.7, 7.132], [4.148, 1.41, 7.054], [6.941, 4.175, 7.149], [9.628, 6.868, 7.023], [6.899, 9.671, 7.131], [9.732, 1.403, 7.151], [2.724, 5.514, 8.526], [5.492, 8.291, 8.535], [2.782, 11.082, 8.421], [5.554, 2.803, 8.514], [8.266, 5.556, 8.503], [10.983, 8.292, 8.422], [8.375, 11.074, 8.527], [0.049, 2.742, 8.495], [4.158, 4.175, 9.97], [4.04, 9.664, 9.806], [7.004, 1.448, 9.917], [9.718, 4.184, 9.84], [1.315, 6.982, 9.898], [1.405, 1.3, 9.838], [2.503, 2.919, 13.484], [8.516, 2.698, 11.303], [2.229, 8.855, 11.132], [3.025, 2.41, 11.217], [4.881, 10.447, 10.738], [4.131, 1.345, 11.417], [6.175, 0.584, 10.874], [12.298, 4.352, 11.52], [3.642, 1.703, 14.672], [2.983, 4.853, 13.951], [9.526, 1.694, 11.89], [2.629, 8.498, 12.576], [0.55, 2.61, 13.993], [6.893, 6.93, 9.85], [9.735, 9.666, 9.902], [5.45, 5.726, 11.249], [8.109, 8.494, 11.198], [11.263, 5.364, 11.187], [0.482, 10.581, 11.082], [8.67, 7.857, 12.47], [7.076, 9.551, 11.639], [4.512, 6.723, 11.833], [6.165, 5.053, 12.362], [7.833, 3.433, 12.464], [0.152, 10.955, 12.483], [10.525, 5.986, 13.005]], "held_atoms": [0, 1, 2, 3, 4, 5, 6, 7, 8, 9, 10, 11, 12, 13, 14, 15, 16, 17, 18, 19, 20, 21, 22, 23, 24, 25, 26, 27, 28, 29, 30, 31], "kicked_atoms": [62], "direction_of_the_kick": [0, 0, 1], "moves_of_over_0.2_Å_by_the_end_of_the_trial_at_11.25_eV": {"Si 62": [-0.83, 0.9, 2.92], "Ge 65": [-0.14, 0.15, 0.11], "H 67": [-1.45, 1.18, 1.5], "Cl 70": [0.56, -0.6, 1.11], "Cl 71": [0.07, -0.18, 1.5], "Cl 74": [0.17, -0.07, 1.5]}}, "run_times": ["r²SCAN relaxation in VASP (88 atoms): 449 s on 32 vCPUs (Intel Xeon).", "single point in VASP (r²SCAN), 15 runs (84 to 88 atoms): 150 to 3,597 s each on 32 vCPUs (AMD EPYC, Intel Xeon).", "single points of a free atom or molecule in VASP, in several spin states (r²SCAN), 9 runs (1 to 4 atoms): 33 to 291 s each on 16 vCPUs (AMD EPYC, Intel Xeon).", "a leg of a r²SCAN trajectory in VASP, 37 runs (88 atoms): 920 to 8,446 s each on 32 vCPUs (AMD EPYC, Intel Xeon).", "single points in VASP (r²SCAN, r²SCAN+rVV10, PBEsol, RPBE), 2 runs (87 to 88 atoms): 549 to 621 s each on 32 vCPUs (Intel Xeon).", "single points of a free atom or molecule in VASP, in several spin states (r²SCAN, r²SCAN+rVV10, PBEsol, RPBE) (1 atoms): 51 s on 16 vCPUs (AMD EPYC).", "r²SCAN single point in VASP, with Bader's charges by critic2 (88 atoms): 169 s on 32 vCPUs (AMD EPYC).", "single points in VASP (r²SCAN, HSE06), 2 runs (87 to 88 atoms): 1,438 to 2,148 s each on 32 vCPUs (AMD EPYC).", "single points of a free atom or molecule in VASP, in several spin states (r²SCAN, HSE06) (1 atoms): 46 s on 16 vCPUs (AMD EPYC)."]}